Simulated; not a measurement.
{"step": "CH2CH2OH* → CH2CHOH* + H*", "face": "W(110)", "about": "Part of a network of reactions for the thermal atomic layer deposition of W on itself. The slab was cut from the crystal at rev-vdW-DF2's lattice (a = 3.172 Å), and is 6.7 Å thick, with its lowest 50% of atoms held. In rev-vdW-DF2's tests of this slab with Cl, CO and an adatom, a finer k-mesh than the energies' moved an energy of adsorption by up to 0.04 eV (2.1%), a wider cell (where the site was the same) by 0.010 eV (0.5%), and more held layers by 0.02 eV (0.8%), where the percentages are of those energies' mean size.", "method": "Plane-wave PAW DFT in our DFT code. rev-vdW-DF2 made the structures and vibrations, from starts that learned potentials proposed, and r²SCAN+rVV10, optB88-vdW and RPBE are single points on those structures. optB88-vdW is close kin to rev-vdW-DF2, so their agreement shows little, and RPBE has no dispersion, so it binds large fragments too weakly. A star marks what is adsorbed. Each fragment is alone in its cell on a clean face, where a film that grows is crowded and rough. Energies are electronic, with no zero-point energy unless they say so. The slab is W64, with its lowest 32 atoms held, in a cell of 1.14 nm² by 25 Å, with a dipole correction. Its k-mesh is 3×3 for structures and 3×3 for energies, which are extrapolated from a Gaussian smearing of 0.2 eV. Each energy had a search for lower electronic states. rev-vdW-DF2's also tested for a magnet, and the other methods have spin only where it found one. Wavenumbers are with the slab held still, so by the reduced mass the stretch of a bond to one of its atoms is too low, by up to about half where that atom is much the lighter. Reactants and products are each at their lowest found, and apart, from runs that aren't among those timed here. Atoms count as bonded within 1.22 times the sum of their covalent radii plus 0.1 Å, and hollows of different stacking aren't told apart.", "search": "The learned potential PET-MAD began 18 scans and 40 guesses with the bonds half made, and refined the lowest, which it also tried at 24 other places. Another learned potential climbed from 32 copies of the lowest tops. DFT tried 3 of the lowest paths, and a lower one may exist. Moves between sites and conformers are taken to be faster than the step. One calculator jumped between all these structures, which is the likely cause of any warning on its trajectory's energy.", "known_errors": ["Against 15 barriers of small molecules on Ru, Rh, Ir and NiAl, derived from measurements (three are those of functionals that match molecular beams, one of them RPBE), the mean absolute error was 0.41 eV (46% of the mean size) in rev-vdW-DF2, 0.50 (55%) in r²SCAN+rVV10, 0.35 (39%) in optB88-vdW and 0.16 (18%) in RPBE. On average rev-vdW-DF2 put the 7 from the gas 0.56 eV (77%) too low, the 5 splittings on the surface 0.29 eV (31%) too low and the 3 recombinations 0.28 eV (22%) too high. In rev-vdW-DF2, 29 differences between them of over 0.2 eV (0.87 on average) were 58% off, and 86% had the right sign. So rev-vdW-DF2 missed our pass mark (0.2 eV and 25%, with differences under 50% off and 85% right in sign). RPBE met it. Trends between faces are barely tested. No measured case had a halogen, a precursor or a large ligand, or was on Mo or a silicide.", "A random 162 steps were searched again on PET-MAD alone, about three times as hard and from another seed. In rev-vdW-DF2 its top was over 0.1 eV lower (about 14% of a typical barrier) in 24, and that much higher in 11. Only 10 of the lower ones were converged saddles that lead to the products, and those were at most 0.5 eV lower.", "As a test of the program alone, VASP made r²SCAN+rVV10 single points on the same structures for 1099 steps of smaller fragments without spin. Its barriers differed from our DFT code's by a mean 0.004 eV (0.6% of their mean size), and by at most 0.03."], "outcome": "The top is a saddle that was converged on DFT's forces, with a negative curvature along its mode. DFT relaxations from its two sides gave the structures before and after it. Those could stop at 0.05 eV/Å, so either may be a shelf and no true minimum.", "top_above_the_reactants_eV": {"rev-vdW-DF2": 0.34, "r²SCAN+rVV10": 0.26, "optB88-vdW": 0.5, "RPBE": 0.49, "range": "0.24 eV, 60% of their mean size (0.24 eV without RPBE)"}, "reaction_energy_eV": {"rev-vdW-DF2": -0.6, "r²SCAN+rVV10": -0.77, "optB88-vdW": -0.48, "RPBE": -0.47, "range": "0.30 eV, 52% of their mean size (0.29 eV without RPBE)", "signs": "agree"}, "rates": {"about": "By transition-state theory, at kT/h over the highest in free energy of the top and the two sides, with no tunnelling, diffusion or count of equivalent paths. Where two fragments meet, a constant is per site, and is to be multiplied by both coverages. The adsorbate's atoms vibrate harmonically on a rigid slab, with imaginary modes and those under 50 cm⁻¹ raised to that, which understates the entropy of what is loosely bound.", "°C": [200, 300, 400], "forward": {"rev-vdW-DF2_zero_point_change_to_the_top_eV": -0.18, "rev-vdW-DF2_prefactor_over_the_top_at_300_°C_per_s": "1.9e+12", "log10_rate_constant_per_s": {"rev-vdW-DF2": [10.5, 10.8, 11.1], "r²SCAN+rVV10": [11.4, 11.6, 11.7], "optB88-vdW": [8.8, 9.4, 9.9], "RPBE": [8.9, 9.5, 10.0], "range": [2.6, 2.2, 1.8], "range_without_RPBE": [2.6, 2.2, 1.8]}}, "backward": {"rev-vdW-DF2_zero_point_change_to_the_top_eV": 0.0, "rev-vdW-DF2_prefactor_over_the_top_at_300_°C_per_s": "9.0e+12", "log10_rate_constant_per_s": {"rev-vdW-DF2": [2.8, 4.6, 5.9], "r²SCAN+rVV10": [1.9, 3.9, 5.3], "optB88-vdW": [2.5, 4.3, 5.6], "RPBE": [2.7, 4.5, 5.8], "range": [0.9, 0.7, 0.6], "range_without_RPBE": [0.9, 0.7, 0.6]}}}, "in_rev-vdW-DF2": {"apart": {"CH2CH2OH*": "C to 2 W; H to 1 W; O to 1 W", "CH2CHOH*": "C to 3 W; H to 1 W; C to 1 W; O to 1 W", "H*": "H to 3 W"}, "along_the_path": {"before": {"eV_against_the_top_on_the_structures_mesh": -0.11, "parting_C4–H6_Å": 1.16, "bonded": "C to 3 W; H to 1 W (×2); C to 1 W; O to 1 W"}, "top": {"eV_against_the_top_on_the_structures_mesh": 0.0, "parting_C4–H6_Å": 1.41, "bonded": "C to 3 W; H to 1 W (×2); C to 1 W; O to 1 W"}, "after": {"eV_against_the_top_on_the_structures_mesh": -0.85, "parting_C4–H6_Å": 2.63, "bonded": "C to 3 W; H to 1 W; C to 1 W; H to 3 W; O to 1 W"}}, "at_the_top": {"bonds_to_the_slab_Å": {"C1–W(s)": [2.38, 2.4, 2.4], "H2–W(s)": [2.05], "C4–W(s)": [2.32], "H6–W(s)": [1.83], "O7–W(s)": [2.37]}, "own_bonds_Å": {"C1–H2": 1.17, "C1–H3": 1.12, "C1–C4": 1.51, "C4–H5": 1.1, "C4–O7": 1.44, "O7–H8": 0.99}, "bader_charge_e": -0.72, "bader_charges_e": {"C1": -0.47, "H2": -0.01, "H3": 0.05, "C4": 0.28, "H5": 0.07, "H6": -0.12, "O7": -1.07, "H8": 0.56}, "work_function_eV": {"clean": 5.02, "with_it": 4.29}, "d_band_centre_of_the_bonded_atoms_when_clean_eV": 0.0, "largest_move_of_a_slab_atom_Å": 0.1, "wavenumbers_cm-1": "850i 153 173 264 271 357 471 523 546 656 814 850 959 1018 1071 1140 1176 1285 1328 1763 2260 2779 2992 3417", "structure_Å": "C1 0.00 0.00 1.72; H2 -0.26 -1.11 1.97; H3 -0.75 0.59 2.30; C4 1.40 0.21 2.25; H5 1.47 0.76 3.20; H6 2.41 0.93 1.58; O7 2.06 -1.07 2.32; H8 3.01 -0.93 2.53; W(s) -0.42 -1.61 0.00; W(s) -1.37 1.01 0.03; W(s) 1.38 1.01 0.07; W(s) 2.38 -1.66 0.06"}}, "run_times": ["a search for a fragment's poses with the learned potential PET-MAD (72 atoms): 394 s on 16 vCPUs (Intel Xeon).", "a search for a step's saddles with the learned potential PET-MAD (72 atoms): 611 s on 16 vCPUs (Intel Xeon).", "rev-vdW-DF2 search for a saddle and its ends in our DFT code, with the learned potential PET-MAD choosing the steps (72 atoms): 3,761 s on 16 vCPUs (Intel Xeon).", "rev-vdW-DF2 relaxation of a slab in our DFT code (64 atoms): 78 s on 16 vCPUs (Intel Xeon).", "rev-vdW-DF2 single point on a slab in our DFT code, with a search for lower electronic states, 3 runs (64 to 72 atoms): 122 to 386 s each on 16 vCPUs (AMD EPYC, Intel Xeon).", "r²SCAN+rVV10 single point on a slab in our DFT code, with a search for lower electronic states, 2 runs (64 to 72 atoms): 151 to 227 s each on 16 vCPUs (AMD EPYC).", "optB88-vdW single point on a slab in our DFT code, with a search for lower electronic states, 2 runs (64 to 72 atoms): 45 to 92 s each on 16 vCPUs (AMD EPYC, Intel Xeon).", "RPBE single point on a slab in our DFT code, with a search for lower electronic states, 2 runs (64 to 72 atoms): 29 to 72 s each on 16 vCPUs (AMD EPYC).", "searches for saddles and their ends with a learned potential, and not DFT (72 atoms): 15 s on one shared H100.", "rev-vdW-DF2 force constants of an adsorbate by finite differences in our DFT code, 2 runs (72 atoms): 927 to 2,051 s each on 16 vCPUs (AMD EPYC, Intel Xeon)."]}